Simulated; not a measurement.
{"formula": "RuCuZn", "space_group": "P4/nmm", "property": "orbital make-up of the electronic states", "method": {"name": "r²SCAN, with Löwdin's projections of the states", "program": "our DFT code", "known_error": "In our tests on 61 crystals, our DFT code and VASP agreed within 0.05 eV on a centre and 1 point on a share nine times in ten, but another choice of orbitals often changes a share by 10 to 60% of itself, and typically moves a centre by 0.1 eV, or by 0.3 for an early metal's d and 0.7 for a metal's p."}, "notes": ["Our DFT code projects the states on free atoms' orbitals, made orthogonal by Löwdin's method, and our own script averages over energy, so counts and shares are approximate.", "A shell's centre is the mean energy of the middle 80% of its filled states, over all its element's atoms, and its marks are the means around their 10% and 90% points. Its count includes its share of the bonds, so a formally empty shell has one too.", "In our tests against measurement (in arXiv:1505.05245 and arXiv:2007.11150), r²SCAN put the d states of Zn and Cd 1.6 to 3.2 eV too high.", "Energies are from the Fermi level, and states are counted down to −12 eV, or −17 for Zn 3d. A shell may have gaps between its marks, so its centre is a mean and needn't be a level. Weight in a distant band can pull a mark far out, and the centre too.", "Densities of states are of both spins, and are converged to about 5%, except beside narrow peaks and in dips. Those at the Fermi level are averaged over about 0.1 eV, so beside a steep edge they take in its tail.", "The rest of the states lies in shells that aren't named, such as most elements' outer s, or in no orbital, as between the atoms. Most metals' empty p shells aren't projected on, so their neighbours' counts and shares take in part of that weight."], "structure": {"origin_choice": 2, "cell": {"a": 2.76, "c": 10.115}, "sites": [["Ru", "2c", 0.25, 0.25, 0.0817], ["Cu", "2c", 0.25, 0.25, 0.4237], ["Zn", "2c", 0.25, 0.25, 0.7373]], "relaxed_in": "r²SCAN", "starting_structure": "a calculated one from the Alexandria database"}, "values": {"filled_shells": {"Ru 4d": {"electrons_per_atom": 7.4, "centre_eV": -2.94, "lower_mark_eV": -5.4, "upper_mark_eV": -0.8}, "Cu 3d": {"electrons_per_atom": 9.8, "centre_eV": -3.14, "lower_mark_eV": -4.4, "upper_mark_eV": -2.0}, "Zn 3d": {"electrons_per_atom": 10.0, "centre_eV": -7.44, "lower_mark_eV": -7.8, "upper_mark_eV": -6.7}}, "states_at_the_fermi_level_per_eV_per_atom": 0.5, "mean_states_per_eV_per_atom_in_ranges_from_the_fermi_level": {"−1.5 to 0 eV": 0.59, "−0.3 to 0 eV": 0.46, "0 to 0.3 eV": 0.47, "0 to 1.5 eV": 0.51}, "shares_at_the_fermi_level_percent": {"Ru 4d": 64, "Cu 3d": 6, "Zn 3d": 1, "the rest": 30}, "states_at_the_fermi_level_per_eV_per_atom_of_its_element": {"Ru 4d": 0.96, "Cu 3d": 0.087, "Zn 3d": 0.014}}, "ground_state": {"method": "r²SCAN", "program": "our DFT code", "energy_above_hull_meV_per_atom": 25, "magnetic_order": "none"}, "notes_on_the_results": {"notes": ["Within 1.5 eV of the Fermi level the density of states, per eV and atom and averaged over about 0.1 eV, is highest (0.83) at −1.35 eV. Within 1.5 eV of the Fermi level it is lowest (0.17) at +0.60 eV."]}, "run_times": {"this_property": ["Our DFT code, r²SCAN single point with density of states (6 atoms, 676 k-points, 4,032-point k-mesh for the density of states): 33 s on 4 vCPUs (AMD EPYC)."]}}